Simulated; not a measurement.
{"formula": "NbV2Au2", "space_group": "I4/mmm", "property": "magnetic ground state among collinear orders", "method": {"name": "r²SCAN", "program": "dft", "known_error": "On metals of V to Ni other than oxides and halides in our tests, it told rightly whether a magnet has a net moment or is an antiferromagnet in 82 of 96, made strong magnets' net moments 14% too large on average, and gave moments to 13 of 22 that have no magnetic order. Its competing phases and elements may have used any of our builds. Put on one zero, their energies agreed within 0.13 meV per atom in nine of ten, but about one magnetic run in fifty ended in another state."}, "notes": ["The moments are spins alone, and a site's is that within a sphere whose radius is about 0.4 of its atom's shortest bond.", "The values with spin–orbit coupling rest on a further run, with no atom moved and the spins started along c. All the others leave it out.", "Plain r²SCAN's moments in the antiferromagnetic metals that we tested were about right where the measured ones are large, but 1 to 2 μB too high where those are about 2 μB or less. Plain r²SCAN also gives moments, small or large, to many metals that have no magnetic order.", "r²SCAN's large moments on V made several metals' volumes over 5% too large in our tests."], "caution": "Some of these results are doubtful; see the notes after them.", "structure": {"cell": {"a": 3.284, "c": 15.122}, "sites": [["Nb", "2a", 0, 0, 0], ["V", "4e", 0, 0, 0.4028], ["Au", "4e", 0, 0, 0.1952]], "relaxed_in": "r²SCAN", "starting_structure": "a calculated one from the Open Quantum Materials Database"}, "values": {"magnetic_order": "antiferromagnetic", "kind_of_order_is_decided_in_this_method": true, "net_moment_μB_per_formula_unit": 0.0, "site_moments_μB": {"V": [1.85, -1.85]}, "with_spin_orbit": {"sizes_of_spin_moments_μB": {"V": 1.83}}, "without_it_on_the_same_k_points": {"sizes_of_spin_moments_μB": {"V": 1.85}}, "list_of_orders": [{"order": "the ground state's order (spins opposed in all of the V–V pairs at 2.94 Å and all at 3.28 Å)", "energy_meV_per_magnetic_atom": -164}, {"order": "spins opposed in all of the V–V pairs at 2.94 Å and none at 3.28 Å (1.3 μB on V)", "energy_meV_per_magnetic_atom": -40}, {"order": "spins opposed in none of the V–V pairs at 2.94 Å and all at 3.28 Å (0.8 μB on V)", "energy_meV_per_magnetic_atom": -7.8}, {"order": "parallel spins (0.1 μB on Nb and 0.3 μB on V)", "energy_meV_per_magnetic_atom": 0}, {"order": "spins opposed in all of the Nb–V pairs at 2.75 Å, none of the V–V pairs at 2.94 Å and none at 3.28 Å (0.2 μB on Nb and 0.5 μB on V)", "energy_meV_per_magnetic_atom": 1.6}]}, "ground_state": {"method": "r²SCAN", "program": "dft", "energy_above_hull_meV_per_atom": 24}, "notes_on_the_results": {"notes": ["By their coarse meshes of k-points, the list's energies can be several meV off.", "Spins are opposed in all of the V–V pairs at 2.94 Å and in all at 3.28 Å.", "This is the lowest state found from 15 collinear starts. The list's distances and energies, per V, are from rougher runs with fewer k-points, on one structure close to the final one. With the two compared states relaxed and with the full k-points, this state lies 141 meV per V below the state without moments."]}}